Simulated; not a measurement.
{"formula": "SrS", "space_group": "Fm-3m", "property": "relaxed structure and ground state", "method": {"name": "optB88-vdW", "program": "VASP 6.6.1", "in_general": "The crystal is relaxed with density functional theory in VASP, a plane-wave PAW code, using optB88-vdW, a nonlocal van der Waals functional, with spin. DFT starts from a learned potential's guess (PET-MAD or PET-OMat) where that lies near the starting structure, and from the starting structure too where the guess goes far. A few collinear magnetic orders are tried wherever a moment survives, and the relaxation keeps the starting symmetry unless such an order lowers it. All this is at 0 K, for perfectly ordered crystals, without zero-point energy, spin–orbit coupling or a Hubbard U. VASP gives the energies, forces and stresses, and our own optimiser moves the atoms and the cell, with the stress corrected for the finite cutoff."}, "structure": {"cell": {"a": 6.022}, "sites": [["Sr", "4a", 0, 0, 0], ["S", "4b", 0.5, 0.5, 0.5]], "relaxed_in": "optB88-vdW", "starting_structure": "a measured one from the Crystallography Open Database", "before_relaxation": {"space_group": "Fm-3m", "cell": {"a": 6.019}, "sites": [["Sr", "4a", 0, 0, 0], ["S", "4b", 0.5, 0.5, 0.5]]}}, "values": {"volume_Å3_per_atom": 27.3, "density_g_per_cm3": 3.64, "formation_energy_eV_per_atom": -2.375, "band_gap_eV": 2.5, "least_direct_gap_eV": 2.96, "magnetic_order": "none"}, "measured": ["Measured at an unlisted temperature: a = 6.019 Å (Rutt et al., Chemical Communications, 2006; COD 7101265). The relaxed volume is 0.1% larger."], "notes_on_the_results": {"notes": ["Relaxed SrS: space group Fm-3m, 2 atoms in the primitive cell, 27.30 Å³ per atom, 3.64 g/cm³", "Neighbours: Sr has 6 S at 3.01 Å [SrS₆ octahedron]. S has 6 Sr at 3.01 Å.", "Formation energy: −2.375 eV per atom, from fcc Sr (space group Fm-3m) and orthorhombic S₈ (space group Fddd).", "Magnetism: no moments survive from a start with parallel spins.", "Band gap (optB88-vdW): 2.50 eV, indirect, from Γ to X. The least direct gap is 2.96 eV, at X."]}, "run_times": {"this_calculation": ["VASP, optB88-vdW single point, 2 runs (2 atoms): 14 s (5×5×5 k-mesh, spin-polarised, light settings) and 14 s (7×7×7 k-mesh) on 16 vCPUs (AMD EPYC).", "The learned potential PET-OMat, finite-difference Hessian to precondition DFT's relaxation (2 atoms): 9 s on 4 vCPUs (AMD EPYC).", "VASP, optB88-vdW relaxation (2 atoms, 5×5×5 k-mesh, 3 steps): 26 s on 16 vCPUs (AMD EPYC).", "VASP, optB88-vdW single point with band energies (2 atoms, 6×6×6 k-mesh, bands at 52 k-points): 19 s on 16 vCPUs (AMD EPYC).", "Together these used 20 vCPU-minutes."]}}